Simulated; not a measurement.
{"formula": "SrRu2Al2B", "space_group": "P4/mmm", "property": "Mössbauer parameters", "of": {"nucleus": "99Ru"}, "method": {"name": "r²SCAN", "program": "dft", "known_error": "In our tests its isomer shifts missed 11 measured ones by 0.06 mm/s on average, of a range of 1.9."}, "notes": ["The parameters are for atoms at rest. Velocities are for the γ ray of 89.4 keV. The coupling is eQVzz, for the excited level's tabulated quadrupole moment Q of +231 mb (Stone, IAEA, INDC(NDS)-0833, 2021).", "The isomer shift is against Ru metal, from the density at the nucleus by a straight line that is fitted to the measured shifts of 11 sites. Four of those are complex ions, which we calculated in salts of our own choice. We haven't compared this nucleus's calculated couplings with measured ones."], "structure": {"cell": {"a": 4.22, "c": 5.741}, "sites": [["Sr", "1a", 0, 0, 0], ["Ru", "2e", 0, 0.5, 0.5], ["Al", "2h", 0.5, 0.5, 0.2548], ["B", "1b", 0, 0, 0.5]], "relaxed_in": "r²SCAN", "starting_structure": "a calculated one from the Alexandria database"}, "values": {"sites": {"Ru": {"isomer_shift_mm_per_s": -0.27, "quadrupole_coupling_mm_per_s": 0.6, "Vzz_1e21_V_per_m2": 7.79, "asymmetry": 0.6, "Vzz_axis": "along c"}}}, "ground_state": {"method": "r²SCAN", "program": "dft", "energy_above_hull_meV_per_atom": 58, "magnetic_order": "none"}, "notes_on_the_results": {"notes": ["By Löwdin's projections, Ru's d orbitals hold 7.46 electrons, and dxy + dx²−y² − (dxz + dyz)/2 − dz² is −0.34, with z along the axis of Vzz. These counts move charge from anions to cations, so they compare only between sites with like neighbours, and to about 0.03 electron. A positive imbalance makes Vzz more positive, but uneven p orbitals, which aren't counted, often outweigh it."]}, "run_times": {"this_property": ["r²SCAN single point with electric field gradients (6 atoms, 3,872 k-points): 10 s on 16 vCPUs (AMD EPYC).", "r²SCAN single point with electric field gradients (6 atoms, 1,792 k-points): 14 s on 4 vCPUs (AMD EPYC).", "r²SCAN single point (6 atoms, 864 k-points): 13 s on 4 vCPUs (AMD EPYC).", "Together these used 4.5 vCPU-minutes."]}}